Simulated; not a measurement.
{"formula": "CrVMo2O6", "space_group": "R3", "property": "electric field gradients and quadrupole couplings", "method": {"name": "r²SCAN+U (U = 1 eV on Cr, 1 eV on V and 2.7 eV on Mo)", "program": "our DFT code", "known_error": "In our tests on 74 crystals, none a known magnet or with a U, 83 quadrupole couplings lay typically 10% from the measured ones, but small ones can be far off, and in four salts with nearly degenerate d orbitals Fe's Mössbauer splittings were mostly 1.6 to 3 times too large."}, "notes": ["The gradients are for atoms at rest. Vzz is the tensor's principal value of largest size. A coupling is the size of eQVzz/h, for the isotope's tabulated quadrupole moment Q (Stone, IAEA, INDC(NDS)-0833, 2021). A site's number counts its element's sites in the structure's order.", "The gradients are those of the magnetic state, whose order, uneven filling of the orbitals or slight distortion can give a site a gradient or an asymmetry that the structure's symmetry forbids. Where it makes a site's atoms differ, the largest is given. An NQR line leaves out the hyperfine field of that order, which would split it.", "The remaining notes are on the crystal's structure and ground state.", "In r²SCAN+U, our DFT code puts Mo₂O₃, of which our lists have no measured sample, 0.2 eV per Mo below a mixture of Mo and MoO₂, with the metal at its fitted energy. VASP, whose U acts on other orbitals, puts it 0.1 eV above. So the energy of a reaction in which trivalent Mo changes its valence is unsure by a few tenths of an eV per Mo, which can bear on the energy above the hull.", "The gap in r²SCAN+U may be too narrow, but a U on Mo or W can also open a gap in a crystal that is really a metal.", "r²SCAN+U can choose the wrong magnetic order, or give one to a crystal that really has none."], "caution": "The crystal's structure or ground state is in some doubt; see the notes after the results.", "values": {"sites": {"Cr": {"Vzz_1e21_V_per_m2": -0.68, "asymmetry": 0.0, "isotope": "53Cr", "quadrupole_coupling_size_MHz": 2.45, "highest_NQR_line_MHz": 1.23}, "V": {"Vzz_1e21_V_per_m2": 7.36, "asymmetry": 0.0, "Vzz_axis": "along c", "isotope": "51V", "quadrupole_coupling_size_MHz": 9.26, "highest_NQR_line_MHz": 1.98}, "Mo1": {"Vzz_1e21_V_per_m2": -0.26, "asymmetry": 0.0, "isotope": "95Mo", "quadrupole_coupling_size_MHz": 0.139, "highest_NQR_line_MHz": 0.042}, "Mo2": {"Vzz_1e21_V_per_m2": 2.35, "asymmetry": 0.0, "isotope": "95Mo", "quadrupole_coupling_size_MHz": 1.25, "highest_NQR_line_MHz": 0.375}, "O1": {"Vzz_1e21_V_per_m2": -4.47, "asymmetry": 0.26, "isotope": "17O", "quadrupole_coupling_size_MHz": 2.77, "highest_NQR_line_MHz": 0.819}, "O2": {"Vzz_1e21_V_per_m2": -3.34, "asymmetry": 0.44, "isotope": "17O", "quadrupole_coupling_size_MHz": 2.07, "highest_NQR_line_MHz": 0.599}}}, "structure": {"cell": {"a": 5.167, "c": 14.234}, "sites": [["Cr", "3a", 0, 0, 0], ["V", "3a", 0, 0, 0.4971], ["Mo", "3a", 0, 0, 0.1941], ["Mo", "3a", 0, 0, 0.6923], ["O", "9b", 0.0112, 0.3705, 0.2615], ["O", "9b", 0.0219, 0.7051, 0.0935]], "relaxed_in": "r²SCAN+U (U = 1 eV on Cr, 1 eV on V and 2.7 eV on Mo)", "starting_structure": "a calculated one from the Alexandria database"}, "ground_state": {"method": "r²SCAN+U", "program": "our DFT code", "energy_above_hull_meV_per_atom": 29, "magnetic_order": "antiferromagnetic", "kind_of_order_is_decided_in_this_method": false}, "notes_on_the_results": {"notes": ["By Löwdin's projections, V's d orbitals hold 3.29 electrons, and dxy + dx²−y² − (dxz + dyz)/2 − dz² is +0.48, with z along the axis of Vzz. These counts move charge from anions to cations, so they compare only between sites with like neighbours, and to about 0.03 electron. A positive imbalance makes Vzz more positive, but uneven p orbitals, which aren't counted, often outweigh it.", "The remaining notes are on the crystal's structure and ground state.", "The magnetic order is undecided, since the lowest states are too close to rank with confidence.", "The electrons with a U may settle in several states, and this is the lowest that a search found in this cell."]}, "run_times": {"this_property": ["Our DFT code, r²SCAN+U single point with electric field gradients (20 atoms, 196 k-points, spin-polarised): 31 s on 16 vCPUs (AMD EPYC).", "Our DFT code, r²SCAN+U single point (20 atoms, 196 k-points, spin-polarised): 38 s on 16 vCPUs (AMD EPYC).", "Together these used 18 vCPU-minutes."]}}